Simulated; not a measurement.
{"formula": "Mg4Pt15In", "space_group": "P4/mmm", "property": "optical response and colour of a metal", "method": {"name": "r²SCAN", "program": "dft", "known_error": "In our tests on 21 metals, its reflectance near 633 nm missed the measured one by 4 percentage points in the median, but by 19 to 28 in copper, TiN and AuAl₂, and in an earlier test by 38 in VN."}, "notes": ["The spectrum is that of independent particles, without local fields or spin–orbit coupling. The free electrons' damping isn't calculated, but taken as 0.1 eV. The transitions between bands are smeared by 0.1 eV, and their lifetimes, which would smooth peaks and dips, are left out.", "A reflectance is a flat surface's at normal incidence, and the colour is that of its mirror reflection in daylight. They and ε are means over polarisations. The film is free-standing and has that mean ε, and the sunlight is AM1.5G. The sphere is far smaller than the wavelength, and a value for a range is a mean over photon energy. The dip is the lowest clear local minimum from 390 to 750 nm, and its place is only rough.", "The lowest plasmon is taken as the first energy at which ε₁ rises through zero with an ε₂ under 2, or under 5 if that zero is sharp. The strongest peak of energy loss can lie far higher. Over 8 eV ε₁ often grazes zero, so the plasmon can be many eV wide, and another zero could have counted. Its energy hasn't been tested against measurement."], "structure": {"cell": {"a": 3.944, "c": 19.751}, "sites": [["Mg", "2g", 0, 0, 0.2028], ["Mg", "2g", 0, 0, 0.4009], ["Pt", "1c", 0.5, 0.5, 0], ["Pt", "2e", 0, 0.5, 0.5], ["Pt", "2h", 0.5, 0.5, 0.2032], ["Pt", "2h", 0.5, 0.5, 0.4009], ["Pt", "4i", 0, 0.5, 0.1044], ["Pt", "4i", 0, 0.5, 0.302], ["In", "1a", 0, 0, 0]], "relaxed_in": "r²SCAN", "starting_structure": "a calculated one from the Alexandria database"}, "values": {"unscreened_plasma_energy_of_free_electrons_eV": 5.14, "least_unscreened_plasma_energy_over_polarisations_eV": 4.28, "polarisation_of_plasmon_and_onset": "across c", "lowest_plasmon_eV": 19.83, "interband_onset_eV": null, "reflectance_percent": {"450 nm": 66, "550 nm": 67, "633 nm": 62, "650 nm": 62}, "permittivity_at_633_nm": {"ε1": -4.3, "ε2": 29}, "dip_in_reflectance": {"wavelength_nm": 660, "reflectance_percent": 62}, "interband_ε2": {"0.5 eV": 54, "0.75 eV": 35, "1 eV": 33, "1.25 eV": 35, "1.5 eV": 31, "2 eV": 29, "3 eV": 11, "5 eV": 5.7}, "plasmonic_quality_−ε1/ε2_at_633_nm": 0.15, "colour_CIELAB": {"L*": 85, "a*": -4, "b*": 0, "C*": 4}, "sunlight_absorbed_by_an_opaque_piece_percent": 32, "daylight_through_a_10_nm_film_percent": 15, "width_of_hyperbolic_range_eV": 0.0, "absorption_of_a_small_sphere_in_water_um2_per_um3": {"400 to 700 nm": 13, "700 to 1350 nm": 4.2}, "mean_interband_ε2_from_800_to_2500_nm": 35}, "ground_state": {"method": "r²SCAN", "program": "dft", "energy_above_hull_meV_per_atom": 1, "magnetic_order": "none"}, "notes_on_the_results": {"notes": ["The free electrons' plasma energy is 5.14 eV (5.5 across c and 4.3 along c). The plasmon is given for light polarised across c, where the crystal conducts best. That polarisation's ε₁ first rises through zero at 7.00 eV, but with an ε₂ of 4.1 that is too damped to count as a plasmon. With such a loss a zero counts only if its width is under a fifth of its energy, and this one's width is 4.35 eV. The lowest zero that is sharp, or has little loss, is the plasmon at 19.83 eV.", "For light polarised across c, the ε₂ of the transitions between bands is already over 1 at 0.3 eV, the lowest energy that is looked at, so no onset is given. A clear window, in which it stays under 1 just above the plasmon, is looked for only where the plasmon lies under 5 eV.", "The absorption of a small sphere of it in water has no strong, clear peak between 0.5 and 5 eV, but rises to 81 μm² per μm³ by 5 eV. The sphere's plasmon needs ε₁ near −3.5 and a small ε₂."]}, "run_times": {"this_property": ["r²SCAN single point with independent-particle optics (20 atoms, 256 k-points, 128-point k-mesh for the optics, 334 bands, k·p interpolation between the k-points): 10 min on 4 vCPUs (Intel Xeon)."]}}